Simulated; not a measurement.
{"formula": "Ca2FeAlO5", "space_group": "Ima2", "property": "effective masses", "method": {"name": "r²SCAN+U without spin–orbit coupling or phonons, as the bare bands' conductivity masses, averaged over each edge's carriers at 300 K", "program": "The DFT code and BoltzTraP2 26.3.1"}, "notes": ["A carrier's mass is the harmonic mean over directions.", "The distance to the next band is the least at one k-point, among the states within 0.1 eV of the edge.", "The moments are held in their order, which a real crystal may have lost at 300 K. Another order, even of nearly the same energy, can halve or double a heavy mass.", "Values are capped at 50 mₑ. A heavier mass is only rough, and the interpolation's noise can make it far too light.", "These masses can depend strongly on the U, and with the same U two codes differed by a quarter in one of our tests. Real carriers in such a crystal may hop as small polarons, which are left out.", "Coordinates of k are in the reciprocal axes of the conventional cell.", "The remaining notes are on the crystal's structure and ground state.", "In our tests on oxides, the gap in r²SCAN with a U missed measured ones by 0.5 eV on average, and was about as often too wide as too narrow.", "r²SCAN+U can choose the wrong magnetic order, or give one to a crystal that really has none."], "caution": "Some of these results are doubtful; see the notes after them.", "structure": {"cell": {"a": 14.342, "b": 5.625, "c": 5.359}, "sites": [["Ca", "8c", 0.1095, 0.0306, 0], ["Fe", "4a", 0, 0, 0.4899], ["Al", "4b", 0.25, 0.5757, 0.0312], ["O", "4b", 0.25, 0.6495, 0.3596], ["O", "8c", 0.0149, 0.7462, 0.2416], ["O", "8c", 0.1463, 0.0724, 0.4633]], "relaxed_in": "r²SCAN+U (U = 2.5 eV on Fe)", "starting_structure": "a calculated one from the Materials Project"}, "values": {"electron_mass_mₑ": 26, "electron_masses_by_direction_mₑ": {"along c": 13, "along b": 30, "along a": "over 50"}, "electron_density_of_states_mass_mₑ": 16, "effective_density_of_conduction_states_at_300_K_per_cm3": 1.6e+21, "conduction_bottom_at": "zone-boundary point k = (0.5, 0, 0.5)", "distance_to_the_next_conduction_band_of_its_spin_eV": 0.02, "hole_mass_mₑ": 0.71, "hole_masses_by_direction_mₑ": {"along c": 0.4, "along b": 0.57, "along a": "over 50"}, "hole_density_of_states_mass_mₑ": 1.9, "effective_density_of_valence_states_at_300_K_per_cm3": 6.8e+19, "valence_top_at": "zone-boundary point k = (0.5, 0.5, 0)", "distance_to_the_next_valence_band_of_its_spin_eV": 1.05}, "ground_state": {"method": "r²SCAN+U", "program": "dft", "energy_above_hull_meV_per_atom": 0, "magnetic_order": "antiferromagnetic"}, "notes_on_the_results": {"notes": ["Electrons, whose edge lies at the zone-boundary point k = (0.5, 0, 0.5): 12.9 mₑ along c, 29.5 along b and 550 along a, with a harmonic mean of 26.4. Their density-of-states mass, with all bands and valleys, is 16.1 mₑ. At the edge's own wavevector, the next band of its spin lies 0.14 eV higher. Among the states within 0.1 eV of the edge, that vertical distance falls to about 0.02 eV.", "Holes, whose edge lies at the zone-boundary point k = (0.5, 0.5, 0): 0.40 mₑ along c, 0.57 along b and 5900 along a, with a harmonic mean of 0.71. Their density-of-states mass, with all bands and valleys, is 1.95 mₑ. At the edge's own wavevector, the next band of its spin lies 1.15 eV lower. Among the states within 0.1 eV of the edge, that vertical distance falls to about 1.05 eV."], "on_the_method": {"known_error": "We have no test on magnets or on bands as narrow as its electrons', whose masses depend strongly on the functional and the U, and whose real carriers often hop as small polarons."}}, "run_times": {"this_property": ["r²SCAN+U single point with band energies, 7 runs (18 atoms, 200 k-points, spin-polarised): from 26 s (bands at 1 k-point) to 96 s (bands at 320 k-points) on 16 vCPUs (AMD EPYC), summing to 6.2 min.", "BoltzTraP2, band interpolation and Boltzmann transport (18 atoms, 8 bands, 633 irreducible k-points): 28 s on 4 vCPUs (Intel Xeon).", "Together these used 1.7 vCPU-hours."]}}